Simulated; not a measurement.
{"formula": "YbPd2Si2", "space_group": "I4/mmm", "property": "electric field gradients and quadrupole couplings", "method": {"name": "r²SCAN", "program": "our DFT code", "known_error": "In our tests on 74 crystals, none a known magnet or with a U, 83 quadrupole couplings lay typically 10% from the measured ones, but small ones can be far off, and in four salts with nearly degenerate d orbitals Fe's Mössbauer splittings were mostly 1.6 to 3 times too large."}, "notes": ["The gradients are for atoms at rest. Vzz is the tensor's principal value of largest size. A coupling is the size of eQVzz/h, for the isotope's tabulated quadrupole moment Q (Stone, IAEA, INDC(NDS)-0833, 2021).", "Spin–orbit coupling is left out, which can move the gradients at and beside Yb. In our tests it moved some heavy elements' by next to nothing, and Bi's in Bi₂Se₃ by over half.", "The gradient at Pd is what is left of large parts that cancel. In our repeats of gradients over 0.3 × 10²¹ V/m² that passed our other checks, our DFT code's and VASP's sizes differed by over a quarter at 3 of 36 sites of Pd and 12 of 55 of Pt.", "The gradients are those of the magnetic state, whose order, uneven filling of the orbitals or slight distortion can give a site a gradient or an asymmetry that the structure's symmetry forbids. Where it makes a site's atoms differ, the largest is given. An NQR line leaves out the hyperfine field of that order, which would split it.", "The remaining notes are on the crystal's structure and ground state.", "r²SCAN binds trivalent Yb too weakly, by about 0.6 eV for each Yb atom beyond its usual error, and divalent YbCl₂ by 0.4, in our tests against measurement. It also puts Yb's filled 4f levels too high, which narrows the gap of a compound of divalent Yb or closes it."], "caution": "Some of these results are doubtful; see the notes after them.", "values": {"sites": {"Yb": {"Vzz_1e21_V_per_m2": null}, "Pd": {"Vzz_1e21_V_per_m2": 0.89, "asymmetry": 0.0, "Vzz_axis": "along c", "isotope": "105Pd", "quadrupole_coupling_size_MHz": 14.1, "highest_NQR_line_MHz": 4.24}, "Si": {"Vzz_1e21_V_per_m2": 0.69, "asymmetry": 0.0}}}, "structure": {"cell": {"a": 4.141, "c": 9.893}, "sites": [["Yb", "2a", 0, 0, 0], ["Pd", "4d", 0, 0.5, 0.25], ["Si", "4e", 0, 0, 0.3822]], "relaxed_in": "r²SCAN", "starting_structure": "a calculated one from the Materials Project"}, "ground_state": {"method": "r²SCAN", "program": "our DFT code", "energy_above_hull_meV_per_atom": 0, "magnetic_order": "ferromagnetic", "kind_of_order_is_decided_in_this_method": false}, "notes_on_the_results": {"notes": ["In 10²¹ V/m², Vzz comes out as −0.88 (asymmetry 0.00) at Yb. That isn't given as a value, since the f shell may be partly filled, and this calculation can't be relied on for which of its orbitals are filled.", "By Löwdin's projections, Pd's d orbitals hold 9.26 electrons, and dxy + dx²−y² − (dxz + dyz)/2 − dz² is 0.00, with z along the axis of Vzz. These counts move charge from anions to cations, so they compare only between sites with like neighbours, and to about 0.03 electron. A positive imbalance makes Vzz more positive, but uneven p orbitals, which aren't counted, often outweigh it.", "At Si, a coarser mesh of k-points may change the gradient by up to a quarter, or by 0.04 × 10²¹ V/m² where it is small.", "The remaining notes are on the crystal's structure and ground state.", "The magnetic order is undecided, since the lowest states are too close to rank with confidence. DFT often gives a metal weak moments that the real one lacks, so this one's may not be real."]}, "run_times": {"this_property": ["Our DFT code, r²SCAN single point with electric field gradients (5 atoms, 4,800 k-points, spin-polarised): 46 s on 16 vCPUs (AMD EPYC).", "Our DFT code, r²SCAN single point with electric field gradients (5 atoms, 2,025 k-points, spin-polarised): 4.2 min on 4 vCPUs (AMD EPYC).", "Our DFT code, r²SCAN single point (5 atoms, 1,152 k-points, spin-polarised): 49 s on 4 vCPUs (AMD EPYC).", "Together these used 33 vCPU-minutes."]}}